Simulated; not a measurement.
{"formula": "Mo2CrSi6", "space_group": "C222", "property": "spin–orbit splittings at the band edges", "method": {"name": "r²SCAN with spin–orbit coupling", "program": "dft", "known_error": "In our tests on 11 semiconductors with no atom heavier than tellurium, r²SCAN's split-off energies were typically 5% under the measured ones (in Carrier and Wei, arXiv:cond-mat/0403409), while its gaps are usually too narrow, and its spin splittings have had only one test against measurement (Sakano et al., arXiv:1205.3005)."}, "notes": ["The bands, and so the gap, were made self-consistent with spin–orbit coupling, with no atom moved.", "Coordinates of k are in the reciprocal axes of the conventional cell.", "The remaining notes are on the crystal's structure and ground state.", "r²SCAN puts the magnetic metals Cr, Fe and Co too low in energy beside many of their compounds, so one that has been made can seem unstable, most of all where that element is among its competing phases.", "In an intermetallic compound, boride, carbide or silicide of a transition metal, the gap in r²SCAN can be too wide as well as too narrow."], "caution": "Some of these results are doubtful; see the notes after them.", "values": {"r²SCAN_gap_without_the_coupling_eV": 0.22, "r²SCAN_gap_with_the_coupling_eV": 0.22, "valence_top_at": "zone-boundary point k = (0, 1, 0.5)", "conduction_bottom_at": "zone-boundary point k = (0, 1, 0)", "valence_spin_splitting_meV": 0, "valence_spin_splitting_coefficient_α_eV_Å": "under 0.05", "conduction_spin_splitting_meV": 0, "conduction_spin_splitting_coefficient_α_eV_Å": 0.11}, "structure": {"cell": {"a": 4.505, "b": 7.878, "c": 6.486}, "sites": [["Mo", "4k", 0.25, 0.25, 0.6684], ["Cr", "2a", 0, 0, 0], ["Si", "4g", 0, 0.3383, 0], ["Si", "8l", 0.2497, 0.0807, 0.3275]], "relaxed_in": "r²SCAN", "starting_structure": "a calculated one from the Alexandria database"}, "ground_state": {"method": "r²SCAN", "program": "dft", "energy_above_hull_meV_per_atom": 49, "magnetic_order": "none"}, "notes_on_the_results": {"notes": ["r²SCAN's gap with the coupling, 0.22 eV, is well under HSE06's with spin–orbit coupling, 0.57, which can make the spin splittings many times too large.", "Without the coupling, neither edge is a threefold level that lies clear of the other bands, so no split-off energy is given.", "Spins at the valence edge: the band's two branches lie within 1 meV of each other. Near the zone-boundary point k = (0, 1, 0.5) they have no splitting that is linear in k, or one with a coefficient under 0.05 eV Å. The fit gives about 0.025, which is too small to be resolved here.", "Spins at the conduction edge: the band's two branches lie within 1 meV of each other. Near the zone-boundary point k = (0, 1, 0) they part by 2αk, with a linear coefficient α of 0.11 eV Å along [1 0 0], 0.07 along [0 1 0], and next to nothing at right angles to both. The spins turn the opposite way to k as k goes round the point, in Dresselhaus's pattern. Their component along any one axis makes up at most 70% of their squared length, with each direction of k weighted by its splitting squared. Rashba's pattern makes up 0% of the spins' squared length, with the same weights."]}, "run_times": {"this_property": ["r²SCAN+SOC single point with band energies (9 atoms, 144 k-points, with a search for the band edges over many further k-points): 17 s on 16 vCPUs (AMD EPYC)."]}}